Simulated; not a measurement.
{"formula": "Y3MgIr2", "space_group": "P4/mmm", "property": "Mössbauer parameters", "of": {"nucleus": "193Ir"}, "method": {"name": "r²SCAN", "program": "dft", "known_error": "These runs use's own PAW data, which differ from the ground state's."}, "notes": ["Spin–orbit coupling is left out, which can move the gradients at and beside Ir. In our tests it moved some heavy elements' by next to nothing, and Bi's in Bi₂Se₃ by over half."], "values": {"sites": {"Ir": {"isomer_shift_mm_per_s": 1.6, "quadrupole_splitting_mm_per_s": -0.78, "Vzz_1e21_V_per_m2": -5.07, "asymmetry": 0, "Vzz_axis": "along c"}}}, "structure": {"cell": {"a": 3.478, "c": 11.177}, "sites": [["Y", "1a", 0, 0, 0], ["Y", "2g", 0, 0, 0.2962], ["Mg", "1d", 0.5, 0.5, 0.5], ["Ir", "2h", 0.5, 0.5, 0.1554]], "relaxed_in": "r²SCAN", "starting_structure": "a calculated one from the Open Quantum Materials Database"}, "ground_state": {"method": "r²SCAN", "program": "dft", "energy_above_hull_meV_per_atom": 97, "magnetic_order": "none"}, "notes_on_the_results": {"notes": ["The parameters are for atoms at rest. Velocities are for the γ ray of 73 keV. The splitting has the sign of eQVzz, for the ground level's tabulated quadrupole moment Q of +751 mb (Stone, IAEA, INDC(NDS)-0833, 2021).", "At Ir, a coarser mesh of k-points changes the quadrupole splitting by 0.05 mm/s.", "By Löwdin's projections in the DFT code, Ir's d orbitals hold 8.15 electrons, and dxy + dx²−y² − (dxz + dyz)/2 − dz² is +0.01, with z along the axis of Vzz. These counts move charge from anions to cations, so they compare only between sites with like neighbours, and to about 0.03 electron. A positive imbalance makes Vzz more positive, but uneven p orbitals, which aren't counted, often outweigh it.", "The isomer shift is against Ir metal, from the density at the nucleus by a straight line that is fitted to the measured shifts of 7 sites. So few sites make the known error itself unsure, and five of them are complex ions, which we calculated in salts of our own choice."]}, "run_times": {"this_property": ["r²SCAN single point with electric field gradients (6 atoms, 2,890 k-points): 74 s on 4 vCPUs (Intel Xeon).", "r²SCAN single point with electric field gradients on a coarser k-mesh as a check (6 atoms, 1,296 k-points): 16 s on 4 vCPUs (Intel Xeon).", "r²SCAN single point (6 atoms, 600 k-points): 15 s on 4 vCPUs (Intel Xeon).", "Together these used 7.0 vCPU-minutes."]}}